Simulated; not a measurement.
{"material": "amorphous Si₆₀Ba₂₉Zr₁₁ oxynitride with 19% N", "family": "silicate glasses and oxynitrides", "design": {"base": "Si", "second": "Ba", "second_percent": 29, "third": "Zr", "third_percent": 11, "fourth": null, "fourth_percent": 0, "nitrogen": 19}, "nominal_atomic_percent": {"Ba": 11.32, "N": 11.58, "O": 49.38, "Si": 23.42, "Zr": 4.29}, "method": "One cell of this glass, which learned potentials quenched from the melt and DFT then relaxed. One cell's values scatter about the glass's. Springs kept the hot anions from pairing. So fast a quench leaves more disorder than a real glass has, and the composition may really crystallise or unmix. VASP then calculated the cells in r²SCAN+rVV10 at one k-point, without spin. A cell counts as relaxed if no force is over 0.15 eV/Å. A learned potential proposes how the ions follow a strain or a field, and directions in which it slides are pinned. That can leave one cell's modulus a fifth too high. The moduli are Voigt's averages, an upper bound. Neighbours are counted within 1.32 times the cation's usual distance to its three nearest anions, and their means are over the cations. The mean bond length averages each kind of bond's median. The formation energy is from the elements' crystals and molecules, whose runs had their own cutoff and k-meshes, with no correction. The electrons' responses are plain r²SCAN's. The spectrum is of independent electrons on a finer mesh, with the empty bands raised by HSE06's shift. Tauc's line is fitted where α is 30,000 to 200,000 per cm, and no gap is given where it ends well below the cells' lowest transitions. The index is at 633 nm, from ε∞ in a finite field, with that spectrum's dispersion.", "check_against_measurements": {"summary": "Against measurements on dense films and bulk glasses of oxides and oxynitrides, this method's mean error, and its root-mean-square error in a change, were: density 1% low and 5% (45 cases); Young's modulus 18% low and 21% (29 cases); index 1% high and 3% (34 cases); dielectric constant κ 3% low and 37% (76 cases); Tauc gap 13% low and 23% (31 cases, and 1 with no value). Over amorphous materials of all sorts, they were 1% high and 2% for 50 bond lengths, and 1% high and 13% for 53 coordination numbers. No formation energy or thermal conductivity was compared.", "properties": {"density": {"bar": "met", "least_change_taken_as_resolved": "12%"}, "Young's modulus": {"bar": "missed, with an error in a change of 21% (23% among films), against a bar of 11% and 64% for predicting no change", "least_change_taken_as_resolved": "26%"}, "refractive index": {"bar": "missed, with an error in a change of 4.1% among films, against a bar of 3.5% and 19% for predicting no change", "least_change_taken_as_resolved": "7%"}, "dielectric constant κ": {"bar": "missed, with an error in a change of 37% (45% among films), against a bar of 15% and 90% for predicting no change", "least_change_taken_as_resolved": "57%"}, "Tauc gap": {"bar": "missed, with an error in a change of 23%, against a bar of 9% and 39% for predicting no change", "least_change_taken_as_resolved": "26%"}, "mean bond length": {"bar": "missed, with an error in a change of 2.7% among films, against a bar of 2% and 22% for predicting no change", "least_change_taken_as_resolved": "4%"}, "mean coordination number": {"bar": "missed, with an error in a change of 13% (15% among films), against a bar of 10% and 69% for predicting no change", "least_change_taken_as_resolved": "17%"}}}, "atoms_in_the_cell": {"Ba": 12, "N": 12, "O": 50, "Si": 24, "Zr": 4}, "density_g_per_cm3": 3.712, "youngs_modulus_gpa": 61.61, "mean_coordination": 5.05, "mean_bond_length_angstrom": 2.199, "formation_energy_ev_per_atom": -2.776, "bulk_modulus_gpa": 49.845, "shear_modulus_gpa": 23.806, "failures": [], "structure_from_the_learned_potential": {"cubic_cell_side_angstrom": 11.748, "positions_angstrom": {"Ba": [[6.157, 11.201, 3.761], [10.001, 9.68, 7.446], [10.324, 10.027, 1.314], [6.98, 0.216, 0.028], [2.488, 9.701, 6.878], [3.833, 3.352, 10.321], [5.504, 6.863, 8.691], [3.566, 2.145, 6.516], [8.43, 7.106, 2.927], [2.095, 8.641, 1.657], [0.095, 6.766, 10.001], [11.527, 5.718, 5.709]], "N": [[6.266, 0.612, 9.279], [4.963, 1.86, 1.078], [1.706, 3.682, 5.018], [8.793, 4.297, 3.397], [4.435, 11.436, 11.142], [6.417, 6.127, 4.911], [0.369, 11.497, 10.74], [5.961, 3.682, 3.152], [11.284, 3.032, 10.202], [7.397, 4.802, 1.149], [10.02, 3.41, 0.973], [11.242, 1.9, 5.681]], "O": [[6.246, 5.238, 10.719], [4.003, 5.04, 4.473], [7.77, 2.74, 10.148], [9.519, 8.514, 9.623], [3.918, 0.084, 4.822], [0.169, 8.406, 5.879], [8.282, 0.148, 5.139], [3.301, 3.204, 2.803], [9.079, 7.917, 0.554], [3.607, 1.175, 8.867], [2.461, 1.169, 0.28], [4.701, 8.629, 11.153], [11.311, 3.321, 3.414], [5.831, 7.012, 1.022], [9.161, 6.584, 5.523], [1.195, 6.639, 0.638], [1.63, 0.38, 6.428], [11.391, 4.879, 8.075], [0.963, 2.488, 7.937], [10.85, 10.527, 4.733], [0.63, 9.344, 8.852], [4.633, 4.593, 0.997], [8.877, 0.721, 8.967], [0.105, 8.933, 11.465], [7.098, 8.029, 10.633], [7.859, 2.195, 1.77], [5.24, 4.2, 8.214], [0.063, 1.658, 0.764], [11.383, 8.468, 3.154], [9.012, 6.083, 10.396], [11.211, 0.354, 8.0], [1.873, 5.456, 2.912], [4.471, 7.851, 6.34], [5.886, 3.617, 5.767], [0.919, 4.116, 0.727], [9.458, 0.892, 11.709], [7.333, 2.519, 7.59], [1.177, 1.353, 3.642], [1.785, 4.496, 9.52], [7.532, 5.137, 7.241], [1.077, 11.094, 1.659], [6.629, 9.599, 1.1], [1.659, 9.803, 4.216], [7.061, 7.694, 6.7], [6.195, 8.802, 4.355], [11.042, 5.57, 2.25], [2.394, 9.595, 10.777], [3.747, 11.32, 2.049], [9.871, 0.838, 2.557], [4.325, 10.274, 8.997]], "Si": [[6.484, 3.854, 7.28], [5.955, 5.447, 0.558], [11.543, 3.129, 0.135], [3.911, 0.596, 0.778], [4.718, 3.224, 2.001], [1.034, 0.395, 0.442], [0.394, 1.238, 6.992], [6.156, 8.402, 0.192], [3.936, 9.936, 10.566], [7.724, 6.287, 6.086], [0.846, 5.481, 1.632], [9.421, 1.778, 1.324], [4.704, 0.183, 9.42], [10.228, 4.173, 2.587], [0.546, 2.581, 4.498], [7.543, 3.71, 2.469], [2.669, 4.326, 3.829], [5.81, 7.758, 5.483], [0.502, 3.781, 8.869], [0.102, 9.229, 4.487], [5.593, 4.669, 4.542], [7.522, 1.612, 8.932], [0.78, 9.875, 10.359], [8.748, 7.704, 10.752]], "Zr": [[2.407, 11.601, 3.639], [8.258, 4.397, 11.076], [9.989, 0.576, 4.571], [10.654, 1.022, 9.862]]}}, "structure_relaxed_by_dft": {"cubic_cell_side_angstrom": 11.781, "positions_angstrom": {"Ba": [[6.152, 11.281, 3.825], [10.1, 9.528, 7.432], [10.357, 9.948, 1.134], [7.054, 0.184, 0.166], [2.566, 9.831, 6.807], [3.938, 3.466, 10.28], [5.518, 6.998, 8.661], [3.652, 2.179, 6.463], [8.364, 7.221, 2.907], [2.132, 8.638, 1.594], [11.778, 6.77, 10.168], [11.611, 5.863, 5.717]], "N": [[6.68, 0.359, 9.358], [4.985, 1.948, 1.03], [1.597, 3.708, 5.023], [8.647, 4.499, 3.285], [4.603, 11.536, 11.119], [6.413, 6.162, 4.895], [0.433, 11.437, 10.632], [5.951, 3.756, 3.083], [10.892, 3.567, 10.455], [7.324, 4.618, 0.817], [10.128, 3.34, 1.22], [11.305, 1.78, 5.929]], "O": [[5.541, 5.581, 10.674], [4.011, 4.926, 4.601], [7.482, 2.897, 10.174], [9.571, 8.356, 9.625], [3.798, 0.122, 4.761], [0.251, 8.492, 5.789], [8.323, 0.253, 4.998], [3.294, 3.142, 2.873], [9.265, 7.654, 0.454], [4.094, 1.218, 8.753], [2.534, 1.154, 0.137], [4.784, 8.76, 11.411], [10.907, 3.048, 3.807], [6.021, 6.995, 1.124], [9.199, 6.6, 5.511], [0.998, 6.615, 0.803], [1.74, 0.53, 6.92], [11.421, 4.937, 8.055], [0.337, 2.269, 8.537], [10.877, 10.604, 4.749], [0.774, 9.185, 8.833], [4.553, 4.67, 1.07], [9.13, 1.334, 8.93], [0.293, 8.927, 11.465], [7.137, 8.081, 10.709], [7.91, 2.169, 1.883], [5.133, 4.334, 8.051], [0.137, 1.699, 0.189], [11.425, 8.587, 3.076], [8.738, 5.955, 10.276], [11.163, 0.029, 8.115], [2.022, 5.506, 2.986], [4.491, 8.0, 6.227], [6.013, 3.605, 5.687], [0.947, 4.04, 0.992], [9.449, 1.06, 11.683], [7.13, 2.517, 7.641], [1.032, 1.331, 3.76], [1.629, 4.339, 9.705], [7.543, 5.157, 7.217], [1.08, 11.244, 1.562], [6.903, 9.553, 1.198], [1.652, 9.962, 4.119], [7.1, 7.739, 6.64], [6.296, 8.841, 4.281], [11.203, 5.399, 2.671], [2.541, 9.695, 10.749], [3.808, 11.394, 1.94], [9.958, 0.661, 2.444], [4.572, 10.251, 9.047]], "Si": [[6.443, 3.918, 7.241], [5.875, 5.467, 0.438], [11.546, 3.268, 0.224], [3.995, 0.658, 0.683], [4.684, 3.284, 1.989], [1.108, 0.375, 0.237], [0.286, 1.083, 7.261], [6.268, 8.402, 0.297], [4.099, 10.009, 10.618], [7.744, 6.304, 6.058], [0.861, 5.449, 1.837], [9.438, 1.746, 1.383], [5.047, 0.131, 9.4], [10.17, 4.123, 2.818], [0.454, 2.533, 4.71], [7.491, 3.777, 2.323], [2.678, 4.29, 3.894], [5.858, 7.815, 5.422], [0.236, 3.87, 9.076], [0.113, 9.346, 4.415], [5.634, 4.678, 4.512], [7.563, 1.717, 8.988], [0.921, 9.84, 10.293], [8.723, 7.564, 10.725]], "Zr": [[2.381, 11.721, 3.443], [8.679, 4.169, 11.052], [10.07, 0.651, 4.53], [10.816, 1.151, 9.901]]}}, "run_times": ["melt and quench on the learned potential PET-MAD-S 1.6 (with VASP's single points, to correct its pressure), 6 runs (95 to 103 atoms): 4,724 to 6,907 s each on 4 vCPUs (AMD EPYC, Intel Xeon).", "r²SCAN+rVV10 relaxation in VASP, 6 runs (95 to 103 atoms): 410 to 2,878 s each on 16 vCPUs (AMD EPYC, Intel Xeon).", "r²SCAN response to a field in VASP, 4 runs (102 to 103 atoms): 1,005 to 2,464 s each on 16 vCPUs (AMD EPYC, Intel Xeon).", "r²SCAN+rVV10 force constants in VASP, 4 runs (102 to 103 atoms): 702 to 924 s each on 16 vCPUs (AMD EPYC, Intel Xeon).", "r²SCAN+rVV10 elastic constants in VASP, 6 runs (95 to 103 atoms): 782 to 2,237 s each on 16 vCPUs (AMD EPYC, Intel Xeon).", "HSE06 levels in VASP, 4 runs (102 to 103 atoms): 193 to 330 s each on 16 vCPUs (AMD EPYC, Intel Xeon).", "r²SCAN optical spectrum in VASP, 4 runs (102 to 103 atoms): 527 to 1,140 s each on 16 vCPUs (AMD EPYC, Intel Xeon).", "r²SCAN response to a field in VASP (again, by damped steps, as the Born charges had missed their sum rule) (103 atoms): 3,189 s on 16 vCPUs (AMD EPYC)."]}